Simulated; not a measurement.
{"property": "adsorption energy beyond DFT", "adsorbate": "HBr", "adsorbate_name": "hydrogen bromide", "adsorbate_formula": "HBr", "surface": "TiN(111), with a full layer of NH in the places of the next N", "series": ["Adsorption of the hydrides of Ge, As, Se and Br on TiN(111), with a full layer of NH in the places of the next N, changing the element", "Adsorption of the hydrogen halides on TiN(111), with a full layer of NH in the places of the next N, changing the halogen", "Adsorption of HBr on NHx-ended nitrides, changing the nitride", "Adsorption of HBr on TiN(111), changing how the surface is ended"], "definition": "The energy of the slab with one adsorbate, less those of the relaxed clean slab and the free adsorbate, so that a negative one means binding. It has no zero-point, thermal or spin–orbit term.", "slab": "The slab was cut from the bulk crystal, with 7 atomic layers, of which 4 are Ti. The lowest 3 are held at the bulk's places. A held layer of O covers its back. Its cell has 48 Ti, 48 N, 12 H and 12 O, and one adsorbate on one side, which is 1.08 per nm².", "structures": "A value beyond DFT is from single points on r²SCAN+rVV10's lattice and structures, and not at its own minimum. The structure with the adsorbate is the lowest found in which it stays whole, from poses that learned potentials proposed. No atom of it is within bonding distance of the surface, and it has no ordinary hydrogen bond.", "methods": {"RPA": "Exact exchange and the RPA's correlation on PBEsol's orbitals, with PAW, cutoffs of 570 eV for the orbitals and 200 eV for the response, and the DFT code's own corrections for that cutoff and for the mesh. It takes the whole slab, without spin, in a cell 26 Å high, with a shifted 2×2 mesh, and the free adsorbate in a box. The slab has Fermi–Dirac smearing of 0.1 eV.", "the functionals": "Plane-wave PAW DFT, with a dipole correction and Gaussian smearing of 0.2 eV, extrapolated to none. r²SCAN+rVV10 relaxed the slabs at a cutoff of 570 eV with a shifted 2×2 mesh, and their energies are single points with a shifted 3×3 mesh. rev-vdW-DF2 and vdW-DF2 each relaxed the lowest structure and its references again, with no search of its own (so a looser form may be lower in it) and with the slab scaled to its own lattice, at 510 eV (570 for vdW-DF2). The free adsorbate is in a box, at Γ with 0.01 eV of smearing. The DFT code's cutoffs are the middle of a smooth edge, and its single points have its search for lower electronic states. The slab's runs have no spin."}, "known_errors": {"beyond DFT": "This sort of face and adsorbate is unchecked against measurements. In tests of convergence alone, a finer mesh or a higher response cutoff moved the RPA by 0.01 eV (1%) on average.", "the functionals": "This sort of face wasn't checked against measurements. On others r²SCAN+rVV10 mostly bound small adsorbates too strongly, with mean errors of 23% for atoms, radicals and CO on bare metals, 31% for other molecules there and 41% on bare conducting compounds. Against the RPA on its own structures, on Cu, Ru, Mo and TiN, r²SCAN+rVV10 bound molecules more strongly by 0.42 eV on average (44%, in 38 cases), and atoms and radicals by 0.45 eV (12%, in 17). rev-vdW-DF2 did so by 21% and 13%. In 70 random cases, two searches that were at least as thorough as this one differed by over 0.05 eV in five (by up to 1.2 eV, or about 50%), and in a sixth only one of them found a minimum with the molecule whole. So a lower structure is missed in a few per cent or more. In 25 cases, 1.3 to 2 times the area moved the energy by 0.02 eV on average (1%), and 0.19 at most. On ten metallic faces two more held layers moved CO's and O's energies by 0.06 eV on average (2%), and by 0.13 at most."}, "notes": ["The full, ordered layer is an idealised ending.", "In r²SCAN+rVV10 the search also met a lower product of a reaction, so the whole adsorbate is at best metastable."], "adsorption_energy_eV": {"RPA": -0.14, "r²SCAN+rVV10": -0.2, "rev-vdW-DF2": -0.18, "vdW-DF2": -0.2}, "agreement": "All the methods agree on the sign.", "structure": {"about": "In Å, from the slab's nearest atom, with z along the outward normal.", "cell_ang": [[10.347, 0.0, 0.0], [-5.174, 8.961, 0.0], [0.0, 0.0, 27.0]], "adsorbate": ["Br -0.91 1.54 2.11", "H -0.90 1.54 3.53"], "nearest_atoms_of_the_slab": ["H 0.00 0.00 0.00", "H -2.71 1.56 0.00", "H 0.00 3.11 0.00", "N -2.62 1.57 -1.01", "N -0.03 0.07 -1.01", "N -0.03 3.06 -1.01", "H -2.62 -1.42 0.01", "H 2.54 1.56 0.01", "H -2.62 4.54 0.01", "Ti -1.76 0.08 -2.07"]}, "run_times": ["the RPA on PBEsol's orbitals, in the DFT code (122 atoms): 214 s on one H100.", "the RPA on PBEsol's orbitals, in the DFT code (120 atoms): 188 s on one H200.", "the RPA on PBEsol's orbitals, for the free adsorbate, in the DFT code (2 atoms): 16 s on one H200."]}